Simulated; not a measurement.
{"formula": "Sb4Se3S3", "space_group": "P2_1/m", "property": "Mössbauer parameters", "of": {"nucleus": "121Sb"}, "method": {"name": "r²SCAN+rVV10", "program": "dft", "known_error": "In our tests its isomer shifts missed 16 measured ones by 0.5 mm/s on average, and its quadrupole couplings missed 83 measured ones of various elements, three of them Sb's, by 10% in the median."}, "notes": ["The parameters are for atoms at rest. Velocities are for the γ ray of 37.13 keV. The coupling is eQVzz, for the ground level's tabulated quadrupole moment Q of −543 mb (Stone, IAEA, INDC(NDS)-0833, 2021). A site's number counts its element's sites in the structure's order.", "The isomer shift is against InSb, from the density at the nucleus by a straight line that is fitted to the measured shifts of 16 sites. In our tests that line put InSb itself at +0.47 mm/s, and not at zero. How well it ranks similar crystals hasn't been tested.", "Spin–orbit coupling is left out, which can move the gradients at and beside Sb. In our tests it moved some heavy elements' by next to nothing, and Bi's in Bi₂Se₃ by over half.", "The remaining notes are on the crystal's structure and ground state.", "Without spin–orbit coupling, a narrow gap in r²SCAN+rVV10 of a compound of Sb, Te, Hg or Tl can be too wide as well as too narrow."], "structure": {"cell": {"a": 11.366, "b": 3.913, "c": 11.876, "beta": 91}, "sites": [["Sb", "2e", 0.0246, 0.25, 0.3555], ["Sb", "2e", 0.4655, 0.25, 0.858], ["Sb", "2e", 0.6762, 0.25, 0.5312], ["Sb", "2e", 0.8296, 0.25, 0.0269], ["Se", "2e", 0.443, 0.25, 0.3698], ["Se", "2e", 0.697, 0.25, 0.2094], ["Se", "2e", 0.817, 0.25, 0.7128], ["S", "2e", 0.0586, 0.25, 0.8836], ["S", "2e", 0.1237, 0.25, 0.5415], ["S", "2e", 0.3784, 0.25, 0.0462]], "relaxed_in": "r²SCAN+rVV10", "starting_structure": "an ordered model of a disordered alloy, made by putting other elements into a structure from the Materials Project or the Crystallography Open Database and relaxing it with the learned potential PET-OMat"}, "values": {"sites": {"Sb1": {"isomer_shift_mm_per_s": -6.08, "quadrupole_coupling_mm_per_s": 7.97, "Vzz_1e21_V_per_m2": -18.2, "asymmetry": 0.07, "Vzz_axis": "at 17° to its shortest bond (to S)"}, "Sb2": {"isomer_shift_mm_per_s": -6.13, "quadrupole_coupling_mm_per_s": 8.24, "Vzz_1e21_V_per_m2": -18.8, "asymmetry": 0.06, "Vzz_axis": "at 14° to its shortest bond (to S)"}, "Sb3": {"isomer_shift_mm_per_s": -5.88, "quadrupole_coupling_mm_per_s": 6.87, "Vzz_1e21_V_per_m2": -15.7, "asymmetry": 0.3, "Vzz_axis": "at 43° to its shortest bond (to Se)"}, "Sb4": {"isomer_shift_mm_per_s": -6.01, "quadrupole_coupling_mm_per_s": 7.64, "Vzz_1e21_V_per_m2": -17.4, "asymmetry": 0.25, "Vzz_axis": "at 63° to its shortest bond (to S)"}}, "mean_isomer_shift_mm_per_s": -6.03}, "ground_state": {"method": "r²SCAN+rVV10", "program": "dft", "energy_above_hull_meV_per_atom": 1, "magnetic_order": "none"}, "notes_on_the_results": {"notes": ["By Löwdin's projections, Sb1's valence shell holds 1.88 s and 2.43 p electrons, of which the p orbital along the axis of Vzz holds 0.88 electrons, and the two across it 0.77 each on average; Sb2's valence shell holds 1.88 s and 2.43 p electrons, of which the p orbital along the axis of Vzz holds 0.88 electrons, and the two across it 0.78 each on average; Sb4's valence shell holds 1.88 s and 2.39 p electrons, of which the p orbital along the axis of Vzz holds 0.90 electrons, and the two across it 0.75 each on average. These counts move charge from anions to cations, so they compare only between sites with like neighbours, and to about 0.03 electron. In our tests an imbalance of under 0.2 electron followed the gradient poorly. In a few test crystals an s electron was worth about −19 mm/s of shift, and a p electron +1."]}, "run_times": {"this_property": ["r²SCAN+rVV10 single point with electric field gradients (20 atoms, 84 k-points): 14 s on 16 vCPUs (AMD EPYC).", "r²SCAN+rVV10 single point (20 atoms, 84 k-points): 18 s on 16 vCPUs (AMD EPYC).", "Together these used 8.5 vCPU-minutes."]}}